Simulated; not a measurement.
{"formula": "SrZnOS", "space_group": "Pnma", "property": "orbital make-up of the electronic states", "method": {"name": "r²SCAN, with Löwdin's projections of the states", "program": "our DFT code", "known_error": "In our tests on 61 crystals, our DFT code and VASP agreed within 0.05 eV on a centre and 1 point on a share nine times in ten, but another choice of orbitals often changes a share by 10 to 60% of itself, and typically moves a centre by 0.1 eV, or by 0.3 for an early metal's d and 0.7 for a metal's p."}, "notes": ["Our DFT code projects the states on free atoms' orbitals, made orthogonal by Löwdin's method, and our own script averages over energy, so counts and shares are approximate.", "A shell's centre is the mean energy of the middle 80% of its filled states, over all its element's atoms, and its marks are the means around their 10% and 90% points. Its count includes its share of the bonds, so a formally empty shell has one too.", "What a shell has below the lowest energy that is counted, as in the 2s bands of N, O and F, is left out, so its count can be short.", "In our tests against measurement (in arXiv:1505.05245 and arXiv:2007.11150), r²SCAN put the d states of Zn and Cd 1.6 to 3.2 eV too high.", "Energies are from the valence-band top, and states are counted down to −12 eV, or −17 for Zn 3d. A shell may have gaps between its marks, so its centre is a mean and needn't be a level. Weight in a distant band can pull a mark far out, and the centre too.", "The shares of the highest filled and the lowest empty state are means over any states that are degenerate with them. Those within 0.3 eV can differ, since a flatter band nearby can outweigh that state.", "The empty d shell of Sr is projected on for the shares, and not for the counts.", "The d shell of Sr is wide enough to take in part of the neighbours' states, so its weight in the filled states can be too high.", "The remaining notes are on the crystal's structure and ground state.", "The gap in r²SCAN is typically 20 to 30% too narrow, by our tests."], "caution": "Some of these results are doubtful; see the notes after them.", "values": {"filled_shells": {"Zn 3d": {"electrons_per_atom": 9.9, "centre_eV": -5.16, "lower_mark_eV": -5.7, "upper_mark_eV": -3.6}, "O 2p": {"electrons_per_atom": 5.4, "centre_eV": -1.9, "lower_mark_eV": -5.0, "upper_mark_eV": -0.6}, "S 3p": {"electrons_per_atom": 5.3, "centre_eV": -1.54, "lower_mark_eV": -3.9, "upper_mark_eV": -0.5}}, "shares_within_0.3_eV_of_the_valence_band_top_percent": {"S 3p": 56, "O 2p": 31, "Zn 3d": 9, "Sr 4d": 2, "the rest": 2}, "shares_within_0.3_eV_of_the_conduction_band_bottom_percent": {"S 3p": 6, "Sr 4d": 4, "O 2p": 3, "the rest": 88}, "shares_of_the_highest_filled_state_percent": {"S 3p": 68, "O 2p": 22, "Zn 3d": 8, "Sr 4d": 1, "the rest": 1}, "shares_of_the_lowest_empty_state_percent": {"Sr 4d": 3, "S 3p": 3, "O 2p": 2, "the rest": 92}}, "structure": {"cell": {"a": 5.969, "b": 3.916, "c": 13.347}, "sites": [["Sr", "4c", 0.2527, 0.25, 0.0989], ["Zn", "4c", 0.3234, 0.25, 0.8174], ["O", "4c", 0.1527, 0.25, 0.6954], ["S", "4c", 0.2549, 0.25, 0.4164]], "relaxed_in": "r²SCAN", "starting_structure": "a calculated one from the Open Quantum Materials Database"}, "ground_state": {"method": "r²SCAN", "program": "our DFT code", "energy_above_hull_meV_per_atom": 9, "magnetic_order": "none"}, "notes_on_the_results": {"notes": ["The rest of the states lies in shells that aren't named, such as most elements' outer s, or in no orbital, as between the atoms. At the conduction-band bottom it is so large that the named shells are a poor description. Most metals' empty p shells aren't projected on, so their neighbours' counts and shares take in part of that weight.", "The remaining notes are on the crystal's structure and ground state.", "The crystal lies 9 meV per atom above another structure of this formula, one from OQMD in space group P6_3mc."]}, "run_times": {"this_property": ["Our DFT code, r²SCAN single point with density of states, 2 runs (16 atoms, 105 k-points, 700-point k-mesh for the density of states): 29 s each on 16 vCPUs (AMD EPYC).", "Of these, the runs added for the analysis of the shells (methods run: r²SCAN) used 7.7 vCPU-minutes.", "Of these, the runs added for the analysis of the band edges (methods run: r²SCAN) used 7.7 vCPU-minutes.", "A calculation may also rest on runs that weren't added for it."]}}